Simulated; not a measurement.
{"formula": "CaAu2F8", "space_group": "P4/mcc", "property": "dielectric response", "method": {"name": "r²SCAN perturbation theory, at 0 K", "program": "dft", "known_error": "In our tests against measurements, in r²SCAN, electronic permittivities under 5, in transition metals' compounds, were typically 10% off (4 crystals), and static ones under 20 were 4% off (85, mostly measured at room temperature)."}, "notes": ["The indices and the reflectance, at normal incidence, hold well below the gap and above the vibrations, and the polarisability is by Clausius and Mossotti's relation. A single permittivity is a mean over directions, and the single index and the reflectance follow from the mean electronic permittivity. The principal indices are listed lowest first, and the birefringence is their spread.", "Tensors have x along a and y in the plane of a and b, and a Born tensor is that of the atom at its site's listed position, with a row for each direction of the field.", "The listed frequencies are harmonic, at Γ and transverse, with each degenerate set given once. Stability away from Γ wasn't calculated.", "The values leave out spin–orbit coupling.", "The remaining notes are on the crystal's structure and ground state.", "In our tests on compounds of Rh, Ir, Pd, Pt or Au with oxygen or a halogen, the gap in r²SCAN was typically 30 to 50% narrower than HSE06's, which may itself be too wide."], "values": {"static_permittivity": 4.35, "electronic_permittivity": 2.42, "ionic_permittivity": 1.93, "refractive_index": 1.56, "principal_refractive_indices": [1.539, 1.539, 1.59], "birefringence": 0.051, "reflectance_below_the_gap": 0.047, "electronic_polarisability_Å3_per_formula_unit": 13.6, "static_permittivity_tensor": [[4.18, 0, 0], [0, 4.18, 0], [0, 0, 4.69]], "electronic_permittivity_tensor": [[2.37, 0, 0], [0, 2.37, 0], [0, 0, 2.53]], "born_charges_e": [{"site": "Ca", "mean": 2.75, "tensor": [[2.56, 0, 0], [0, 2.56, 0], [0, 0, 3.12]]}, {"site": "Au", "mean": 2.26, "tensor": [[1.62, -0.65, 0], [-0.87, 2.66, 0], [0, 0, 2.51]]}, {"site": "F", "mean": -0.91, "tensor": [[-0.62, 0.3, -0.23], [0.22, -1.09, 0.62], [-0.16, 0.62, -1.02]]}], "infrared_active_frequencies_cm-1": [51, 80, 96, 192, 195, 231, 244, 249, 273, 282, 298, 578, 581, 593], "permittivity_that_each_adds": [0.0, 0.16, 0.12, 0.33, 0.17, 0.08, 0.04, 0.18, 0.02, 0.15, 0.32, 0.19, 0.17, 0.03], "other_optical_frequencies_cm-1": [49, 56, 60, 75, 83, 136, 144, 149, 153, 174, 210, 211, 214, 218, 223, 227, 236, 246, 253, 254, 268, 277, 288, 552, 560, 575, 583, 587, 591, 591, 593, 644], "highest_polar_longitudinal_frequency_cm-1": 642}, "structure": {"cell": {"a": 5.806, "c": 10.513}, "sites": [["Ca", "2a", 0, 0, 0.25], ["Au", "4e", 0, 0.5, 0], ["F", "16n", 0.1417, 0.3072, 0.1278]], "relaxed_in": "r²SCAN", "starting_structure": "a guess, made by putting other elements into another crystal's structure, and relaxing or resizing it with learned potentials"}, "ground_state": {"method": "r²SCAN", "program": "dft", "energy_above_hull_meV_per_atom": 0, "magnetic_order": "none"}, "notes_on_the_results": {"notes": ["Of the 1.93 that the ions add to the mean permittivity, 0.33 comes from the vibration at 192 cm⁻¹ (kinetic energy 66% Ca and 30% F), 0.32 from that at 298 cm⁻¹ (69% F and 23% Ca) and 0.19 from that at 578 cm⁻¹ (83% F and 17% Au). The lowest vibration that adds 0.1 or more is at 80 cm⁻¹ (79% Au and 17% F), and adds 0.16. The polar vibrations' mean frequency, weighted by what each adds and taken over inverse squares, is 176 cm⁻¹.", "The lowest optical vibration's kinetic energy is 91% F, and the highest one's 85% F and 15% Au.", "The structure's symmetry forbids piezoelectricity."]}, "run_times": {"this_property": ["r²SCAN DFPT Γ-point phonons, permittivity and Born charges with their ground state (22 atoms, 75 k-points, further k-points of its own for the field's response): 95 s on 16 vCPUs (Intel Xeon)."]}}